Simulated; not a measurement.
{"formula": "La2O2(CO3)", "space_group": "C2/c", "property": "spin–orbit splittings at the band edges", "method": {"name": "r²SCAN with spin–orbit coupling", "program": "dft", "known_error": "In our tests on 11 semiconductors with no atom heavier than tellurium, r²SCAN's split-off energies were typically 5% under the measured ones (in Carrier and Wei, arXiv:cond-mat/0403409), while its gaps are usually too narrow, and its spin splittings have had only one test against measurement (Sakano et al., arXiv:1205.3005)."}, "notes": ["The bands, and so the gap, were made self-consistent with spin–orbit coupling, with no atom moved.", "The crystal has an inversion, which with time reversal keeps every level twofold, so no band's spins are split.", "Coordinates of k are in the reciprocal axes of the conventional cell.", "The remaining notes are on the crystal's structure and ground state.", "The gap in r²SCAN is typically 20 to 30% too narrow, by our tests."], "values": {"r²SCAN_gap_without_the_coupling_eV": 4.35, "r²SCAN_gap_with_the_coupling_eV": 4.35, "valence_top_at": "near k = (0, 0, 0.33)", "conduction_bottom_at": "near k = (0, 0, 0.33)", "valence_spin_splitting_meV": 0, "valence_spin_splitting_coefficient_α_eV_Å": 0, "conduction_spin_splitting_meV": 0, "conduction_spin_splitting_coefficient_α_eV_Å": 0}, "structure": {"cell": {"a": 12.234, "b": 7.064, "c": 16.494, "beta": 104.3}, "sites": [["La", "8f", 0.0518, 0.0871, 0.4051], ["La", "8f", 0.1136, 0.4185, 0.5969], ["La", "8f", 0.2164, 0.419, 0.9055], ["C", "4e", 0, 0.804, 0.25], ["C", "8f", 0.1931, 0.223, 0.2498], ["O", "4e", 0, 0.9851, 0.25], ["O", "8f", 0.0235, 0.2838, 0.8205], ["O", "8f", 0.0667, 0.4157, 0.4475], ["O", "8f", 0.103, 0.0815, 0.559], ["O", "8f", 0.1248, 0.2682, 0.1799], ["O", "8f", 0.1743, 0.2658, 0.321], ["O", "8f", 0.2168, 0.3677, 0.7514], ["O", "8f", 0.2296, 0.0844, 0.9408]], "relaxed_in": "r²SCAN", "starting_structure": "a calculated one from the Materials Project"}, "ground_state": {"method": "r²SCAN", "program": "dft", "energy_above_hull_meV_per_atom": 0, "magnetic_order": "none"}, "notes_on_the_results": {"notes": ["Without the coupling, neither edge is a threefold level that lies clear of the other bands, so no split-off energy is given."]}, "run_times": {"this_property": ["r²SCAN+SOC single point with band energies (48 atoms, 15 k-points, with a search for the band edges over many further k-points): 84 s on 16 vCPUs (AMD EPYC)."]}}